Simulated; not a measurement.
{"formula": "TiPd2", "space_group": "I4/mmm", "property": "electron–phonon coupling and superconductivity", "method": {"name": "An attempt at harmonic phonons and their coupling to the electrons by linear response in r²SCAN, without spin–orbit coupling", "program": "dft", "known_error": "In our tests, several metals that have been made had an imaginary phonon in PBEsol, and of the 48 that didn't, three had one in r²SCAN."}, "structure": {"cell": {"a": 3.244, "c": 8.681}, "sites": [["Ti", "2a", 0, 0, 0], ["Pd", "4e", 0, 0, 0.3429]], "relaxed_in": "r²SCAN", "starting_structure": "a calculated one from the Materials Project"}, "values": {"electron_phonon_coupling_lambda": null, "superconducting_temperature_K": null}, "ground_state": {"method": "r²SCAN", "program": "dft", "energy_above_hull_meV_per_atom": 0, "magnetic_order": "none"}, "notes_on_the_results": {"notes": ["No value is given. In r²SCAN it has an imaginary harmonic phonon, of 1.7i meV at q = (0.5, 0.5, 0) in the reciprocal axes of the cell that is given, which is small enough to be an error of the meshes or the functional. In that phonon, Pd has 88% of the atoms' mean square displacement and Ti 12%. That displacement is 100% in the plane of a and b. Of the mean square motion between Pd and its nearest neighbours (Ti and Pd), 2% is along the bonds and the rest across them. There were 2 runs, in which the phonons' mesh, the k-points and the Fermi surface's mesh stood for supercells of the following widths. At 13, 38 and 101 Å, a calculated phonon was imaginary, at 1.6i meV. At 13, 51 and 101 Å, a calculated phonon was imaginary, at 1.7i meV."]}, "run_times": {"this_property": ["r²SCAN single point (3 atoms, 200 k-points): 5 s on 4 vCPUs (AMD EPYC).", "r²SCAN relaxation (3 atoms, 864 k-points, 3 steps): 7 s on 4 vCPUs (AMD EPYC).", "r²SCAN relaxation (3 atoms, 4,608 k-points, 2 steps): 6 s on 16 vCPUs (AMD EPYC).", "r²SCAN DFPT electron–phonon coupling with its ground state, Boltzmann resistivity and Eliashberg equations, completed despite an imaginary phonon (3 atoms, 864 k-points, 32-point q-mesh, 16,384-point fine k- and q-mesh): 20 min on 16 vCPUs (AMD EPYC).", "r²SCAN DFPT electron–phonon coupling with its ground state, Boltzmann resistivity and Eliashberg equations, completed despite an imaginary phonon (3 atoms, 2,048 k-points, 32-point q-mesh, 16,384-point fine k- and q-mesh): 7.5 min on 60 vCPUs (AMD EPYC).", "Together these used 13 vCPU-hours."]}}